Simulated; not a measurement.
{"formula": "NaHgAuSe2", "space_group": "Pccm", "property": "orbital make-up of the electronic states", "method": {"name": "r²SCAN+rVV10, with Löwdin's projections of the states", "program": "our DFT code", "known_error": "In our tests on 61 crystals, our DFT code and VASP agreed within 0.05 eV on a centre and 1 point on a share nine times in ten, but another choice of orbitals often changes a share by 10 to 60% of itself, and typically moves a centre by 0.1 eV, or by 0.3 for an early metal's d and 0.7 for a metal's p."}, "notes": ["Our DFT code projects the states on free atoms' orbitals, made orthogonal by Löwdin's method, and our own script averages over energy, so counts and shares are approximate.", "A shell's centre is the mean energy of the middle 80% of its filled states, over all its element's atoms, and its marks are the means around their 10% and 90% points. Its count includes its share of the bonds, so a formally empty shell has one too.", "Energies are from the valence-band top, and states are counted down to −12 eV, or −17 for Hg 5d and Se 4p. A shell may have gaps between its marks, so its centre is a mean and needn't be a level. Weight in a distant band can pull a mark far out, and the centre too.", "The shares of the highest filled and the lowest empty state are means over any states that are degenerate with them. Those within 0.3 eV can differ, since a flatter band nearby can outweigh that state.", "These states are calculated without spin–orbit coupling, which would split Au 5d, Hg 5d and Se 4p.", "The remaining notes are on the crystal's structure and ground state.", "The gap in r²SCAN+rVV10 is typically 20 to 30% too narrow, by our tests."], "caution": "Some of these results are doubtful; see the notes after them.", "values": {"filled_shells": {"Hg 5d": {"electrons_per_atom": 10.0, "centre_eV": -6.31, "lower_mark_eV": -6.6, "upper_mark_eV": -5.2}, "Au 5d": {"electrons_per_atom": 9.6, "centre_eV": -3.19, "lower_mark_eV": -4.5, "upper_mark_eV": -1.8}, "Se 4p": {"electrons_per_atom": 4.9, "centre_eV": -2.23, "lower_mark_eV": -5.4, "upper_mark_eV": -0.5}}, "shares_within_0.3_eV_of_the_valence_band_top_percent": {"Se 4p": 77, "Au 5d": 13, "Hg 5d": 5, "the rest": 5}, "shares_within_0.3_eV_of_the_conduction_band_bottom_percent": {"Se 4p": 18, "Au 5d": 1, "the rest": 81}, "shares_of_the_highest_filled_state_percent": {"Se 4p": 75, "Au 5d": 16, "Hg 5d": 5, "the rest": 5}, "shares_of_the_lowest_empty_state_percent": {"Se 4p": 12, "the rest": 88}}, "structure": {"cell": {"a": 5.133, "b": 6.685, "c": 7.413}, "sites": [["Na", "2e", 0, 0, 0.25], ["Hg", "2h", 0.5, 0.5, 0.25], ["Au", "2d", 0.5, 0, 0], ["Se", "4q", 0.2223, 0.2948, 0]], "relaxed_in": "r²SCAN+rVV10", "starting_structure": "a calculated one from the Alexandria database"}, "ground_state": {"method": "r²SCAN+rVV10", "program": "our DFT code", "energy_above_hull_meV_per_atom": 44, "magnetic_order": "none"}, "notes_on_the_results": {"notes": ["The rest of the states lies in shells that aren't named, such as most elements' outer s, or in no orbital, as between the atoms. At the conduction-band bottom it is so large that the named shells are a poor description. Most metals' empty p shells aren't projected on, so their neighbours' counts and shares take in part of that weight.", "The remaining notes are on the crystal's structure and ground state.", "The crystal's relaxation began in space group P2/c with 10 atoms in the primitive cell, and ended within 0.03 Å of the higher symmetry of space group Pccm."]}, "run_times": {"this_property": ["Our DFT code, r²SCAN+rVV10 single point with density of states (10 atoms, 80 k-points, 792-point k-mesh for the density of states): 48 s on 16 vCPUs (Intel Xeon)."]}}